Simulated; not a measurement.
{"formula": "LaRhSb", "space_group": "P6_3/mmc", "property": "Mössbauer parameters", "of": {"nucleus": "121Sb"}, "method": {"name": "r²SCAN+rVV10", "program": "dft", "known_error": "In our tests its isomer shifts missed 16 measured ones by 0.5 mm/s on average, and its quadrupole couplings missed 83 measured ones of various elements, three of them Sb's, by 10% in the median."}, "notes": ["The parameters are for atoms at rest. Velocities are for the γ ray of 37.13 keV. The coupling is eQVzz, for the ground level's tabulated quadrupole moment Q of −543 mb (Stone, IAEA, INDC(NDS)-0833, 2021).", "The isomer shift is against InSb, from the density at the nucleus by a straight line that is fitted to the measured shifts of 16 sites. In our tests that line put InSb itself at +0.47 mm/s, and not at zero. How well it ranks similar crystals hasn't been tested.", "Spin–orbit coupling is left out, which can move the gradients at and beside Sb. In our tests it moved some heavy elements' by next to nothing, and Bi's in Bi₂Se₃ by over half."], "caution": "Some of these results are doubtful; see the notes after them.", "structure": {"cell": {"a": 4.5, "c": 8.478}, "sites": [["La", "2a", 0, 0, 0], ["Rh", "2c", "1/3", "2/3", 0.25], ["Sb", "2d", "1/3", "2/3", 0.75]], "relaxed_in": "r²SCAN+rVV10", "starting_structure": "a calculated one from the Alexandria database"}, "values": {"sites": {"Sb": {"isomer_shift_mm_per_s": 1.89, "quadrupole_coupling_mm_per_s": 0.33}}}, "ground_state": {"method": "r²SCAN+rVV10", "program": "dft", "energy_above_hull_meV_per_atom": 42, "magnetic_order": "none"}, "notes_on_the_results": {"notes": ["At Sb, a coarser mesh of k-points changes the quadrupole coupling by 0.14 mm/s.", "So its gradient, in 10²¹ V/m², isn't given as a value: Vzz = −0.76 along c and η = 0.", "By Löwdin's projections, Sb's valence shell holds 1.48 s and 3.64 p electrons, of which the p orbital along the axis of Vzz holds 1.28 electrons, and the two across it 1.18 each on average. These counts move charge from anions to cations, so they compare only between sites with like neighbours, and to about 0.03 electron. In our tests an imbalance of under 0.2 electron followed the gradient poorly. In a few test crystals an s electron was worth about −19 mm/s of shift, and a p electron +1.", "The remaining notes are on the crystal's structure and ground state.", "The crystal lies 42 meV per atom above another structure of this formula, one from the Materials Project in space group Pnma."]}, "run_times": {"this_property": ["r²SCAN+rVV10 single point with electric field gradients (6 atoms, 3,240 k-points): 11 s on 16 vCPUs (Intel Xeon).", "r²SCAN+rVV10 single point with electric field gradients (6 atoms, 1,568 k-points): 30 s on 4 vCPUs (Intel Xeon).", "r²SCAN+rVV10 single point (6 atoms, 726 k-points): 29 s on 4 vCPUs (Intel Xeon).", "Together these used 6.9 vCPU-minutes."]}}